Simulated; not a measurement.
{"formula": "AgNiPd2O6", "space_group": "C2/m", "property": "magnetic ground state among collinear orders", "method": {"name": "r²SCAN+U (U = 2.4 eV on Ni)", "program": "dft", "known_error": "On oxides and halides with a U in our tests, it told rightly whether a magnet has a net moment or is an antiferromagnet in 158 of 184, missed measured ordered moments by 0.3 μB on average, and gave an order to 10 of 11 that really have none. Its competing phases and elements may have used any of our builds. Put on one zero, their energies agreed within 0.13 meV per atom in nine of ten, but about one magnetic run in fifty ended in another state."}, "notes": ["The moments are spins alone, and a site's is that within a sphere whose radius is about 0.4 of its atom's shortest bond.", "A label such as O1 counts that element's sites, in the structure's order.", "The polarisation is averaged over about 0.1 eV."], "caution": "Some of these results are doubtful; see the notes after them.", "values": {"magnetic_order": "ferromagnetic", "kind_of_order_is_decided_in_this_method": false, "net_moment_μB_per_formula_unit": 1.0, "magnetisation_T": 0.089, "site_moments_μB": {"Ni": 1.07, "O1": 0.08, "O2": -0.06}, "spin_polarisation_at_fermi_level_percent": 100, "whole_band_gap_of_the_insulating_spin_eV": 1.3, "list_of_orders": [{"order": "spins opposed in none of the Ni–Ni pairs at 5.16 Å and all at 5.91 Å", "energy_meV_per_magnetic_atom": -1.1}, {"order": "spins opposed in half of the Ni–Ni pairs at 5.16 Å and none at 5.91 Å", "energy_meV_per_magnetic_atom": -0.7}, {"order": "parallel spins", "energy_meV_per_magnetic_atom": 0}, {"order": "spins opposed in all of the Ni–Ni pairs at 5.16 Å and all at 5.91 Å", "energy_meV_per_magnetic_atom": 0.5}]}, "structure": {"cell": {"a": 5.223, "b": 8.906, "c": 5.915, "beta": 106.85}, "sites": [["Ag", "2a", 0, 0, 0], ["Ni", "2d", 0, 0.5, 0.5], ["Pd", "4h", 0, 0.1668, 0.5], ["O", "4i", 0.2089, 0, 0.6897], ["O", "8j", 0.2215, 0.3427, 0.6727]], "relaxed_in": "r²SCAN+U (U = 2.4 eV on Ni)", "starting_structure": "a calculated one, made by putting other elements into a structure from the Materials Project or the Crystallography Open Database and relaxing it with the learned potential PET-OMat"}, "ground_state": {"method": "r²SCAN+U", "program": "dft", "energy_above_hull_meV_per_atom": 54}, "notes_on_the_results": {"notes": ["By their coarse meshes of k-points, the list's energies can be several meV off.", "The magnetic order is undecided, since the lowest states are too close to rank with confidence. One of them has opposed spins and no net moment, and the values are for another.", "No state is clearly lower than this one, of those found from 13 collinear starts. The list's distances and energies, per Ni, are from rougher runs with fewer k-points, on the structure relaxed from parallel spins. With the full k-points, and relaxed only where that promised a gain, the best other state lies 0.9 meV per Ni lower. That is so slight that parallel spins are shown by convention. The gap depends on the order: in r²SCAN+U and on the same k-points, another state, with opposed spins and no net moment, has a gap of 0.40 eV. The list leaves out further states, from +1.5 up.", "The electrons with a U may settle in several states, and this is the lowest that a search found in this cell.", "It is a half-metal, with its gap in the minority spin.", "The crystal comes out as a metal with its U, which suits insulators: a U favours moments, and an order of charges or orbitals that would open a gap can be missed."]}}